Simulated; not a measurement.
{"formula": "Fe8Co", "space_group": "I4/mmm", "property": "shifts of the vibrations at Γ with pressure", "method": {"name": "harmonic modes at Γ, from force constants by displacements in r²SCAN, in cells with 2% less and more volume, with the shape and atoms relaxed, in the same magnetic order", "program": "The DFT code, with our own scripts for the modes and their slopes", "known_error": "In our only test on a metal, Sb, the slope was nearly twice the measured one, while in 14 insulators without moments, half of 62 measured slopes, all under 10 cm⁻¹ per GPa, were met within 0.4."}, "notes": ["A Grüneisen parameter is −d ln ν/d ln V, and a slope is that times the frequency over the bulk modulus, both at zero pressure and 0 K.", "In our tests, two codes' Grüneisen parameters differed by up to 0.15 for lines above 170 cm⁻¹, and mostly by up to 0.4 for those from 90 to 150, and none under 90 was compared. For a line near 90 cm⁻¹ that pressure softens fast, they were −5.9 and −4.4.", "In our tests on 20 non-magnetic metals in r²SCAN, 1.5 times the k-points along each axis changed the highest line's Grüneisen parameter by 3% or less in 18, and by 10 and 14% in the other two.", "The k-points can move a metal's low modes far: in our tests a denser mesh raised one by half in one metal, and made a large imaginary one real in another.", "The remaining notes are on the crystal's structure and ground state.", "r²SCAN puts the magnetic metals Cr, Fe and Co too low in energy beside many of their compounds, so one that has been made can seem unstable, most of all where that element is among its competing phases.", "r²SCAN can give a metal moments that are too large, or that the real one lacks, and can choose the wrong order."], "caution": "Some of these results are doubtful; see the notes after them.", "values": {"highest_mode_slope_cm-1_per_GPa": 2.6, "highest_mode_gruneisen_parameter": 1.63, "least_gruneisen_parameter_of_modes_from_50_cm-1": 1.4, "modes": [{"frequency_cm-1": 130, "symmetry": "A2g", "allowed_in": "neither Raman nor infrared", "gruneisen_parameter": 1.8, "slope_cm-1_per_GPa": 1.3, "kinetic_energy_and_motion": "Fe 100%"}, {"frequency_cm-1": 143, "symmetry": "Eu", "allowed_in": "infrared", "gruneisen_parameter": 1.6, "slope_cm-1_per_GPa": 1.2, "kinetic_energy_and_motion": "Fe 79%, Co 21%"}, {"frequency_cm-1": 146, "symmetry": "B1g", "allowed_in": "Raman", "gruneisen_parameter": 1.4, "slope_cm-1_per_GPa": 1.1, "kinetic_energy_and_motion": "Fe 100%"}, {"frequency_cm-1": 183, "symmetry": "B1u", "allowed_in": "neither Raman nor infrared", "gruneisen_parameter": 1.57, "slope_cm-1_per_GPa": 1.6, "kinetic_energy_and_motion": "Fe 100%"}, {"frequency_cm-1": 187, "symmetry": "A2u", "allowed_in": "infrared", "gruneisen_parameter": 1.56, "slope_cm-1_per_GPa": 1.6, "kinetic_energy_and_motion": "Fe 52%, Co 48%"}, {"frequency_cm-1": 193, "symmetry": "Eg", "allowed_in": "Raman", "gruneisen_parameter": 1.45, "slope_cm-1_per_GPa": 1.5, "kinetic_energy_and_motion": "Fe 100%"}, {"frequency_cm-1": 244, "symmetry": "A2u", "allowed_in": "infrared", "gruneisen_parameter": 1.73, "slope_cm-1_per_GPa": 2.3, "kinetic_energy_and_motion": "Fe 60%, Co 40%"}, {"frequency_cm-1": 245, "symmetry": "B2g", "allowed_in": "Raman", "gruneisen_parameter": 1.74, "slope_cm-1_per_GPa": 2.4, "kinetic_energy_and_motion": "Fe 100%"}, {"frequency_cm-1": 246, "symmetry": "Eg", "allowed_in": "Raman", "gruneisen_parameter": 1.75, "slope_cm-1_per_GPa": 2.4, "kinetic_energy_and_motion": "Fe 100%"}, {"frequency_cm-1": 251, "symmetry": "A2g", "allowed_in": "neither Raman nor infrared", "gruneisen_parameter": 1.41, "slope_cm-1_per_GPa": 1.9, "kinetic_energy_and_motion": "Fe 100%"}, {"frequency_cm-1": 252, "symmetry": "Eu", "allowed_in": "infrared", "gruneisen_parameter": 1.4, "slope_cm-1_per_GPa": 1.9, "kinetic_energy_and_motion": "Fe 71%, Co 29%"}, {"frequency_cm-1": 255, "symmetry": "B2u", "allowed_in": "neither Raman nor infrared", "gruneisen_parameter": 1.74, "slope_cm-1_per_GPa": 2.4, "kinetic_energy_and_motion": "Fe 100%"}, {"frequency_cm-1": 260, "symmetry": "B2g", "allowed_in": "Raman", "gruneisen_parameter": 2.02, "slope_cm-1_per_GPa": 2.9, "kinetic_energy_and_motion": "Fe 100%"}, {"frequency_cm-1": 269, "symmetry": "Eu", "allowed_in": "infrared", "gruneisen_parameter": 2.1, "slope_cm-1_per_GPa": 3.1, "kinetic_energy_and_motion": "Fe 100%"}, {"frequency_cm-1": 276, "symmetry": "A1g", "allowed_in": "Raman", "gruneisen_parameter": 2.01, "slope_cm-1_per_GPa": 3.1, "kinetic_energy_and_motion": "Fe 100%"}, {"frequency_cm-1": 279, "symmetry": "B1g", "allowed_in": "Raman", "gruneisen_parameter": 1.7, "slope_cm-1_per_GPa": 2.6, "kinetic_energy_and_motion": "Fe 100%"}, {"frequency_cm-1": 282, "symmetry": "Eu", "allowed_in": "infrared", "gruneisen_parameter": 1.8, "slope_cm-1_per_GPa": 2.8, "kinetic_energy_and_motion": "Fe 62%, Co 38%"}, {"frequency_cm-1": 296, "symmetry": "A1g", "allowed_in": "Raman", "gruneisen_parameter": 1.63, "slope_cm-1_per_GPa": 2.6, "kinetic_energy_and_motion": "Fe 100%"}], "bulk_modulus_GPa": 182, "percent_change_of_axes_for_1_percent_of_volume": {"a": 0.37, "c": 0.26}}, "structure": {"cell": {"a": 8.588, "c": 2.843}, "sites": [["Fe", "8h", 0.3355, 0.3355, 0], ["Fe", "8i", 0.3344, 0, 0], ["Co", "2a", 0, 0, 0]], "relaxed_in": "r²SCAN", "starting_structure": "a calculated one from the Alexandria database"}, "ground_state": {"method": "r²SCAN", "program": "dft", "energy_above_hull_meV_per_atom": 2, "magnetic_order": "ferromagnetic"}, "notes_on_the_results": {"notes": ["If it's really a metal, free electrons largely hide the infrared lines.", "A separate calculation of its harmonic spectrum, by frozen waves, found no imaginary mode at its own wavevectors."]}, "run_times": {"this_property": ["r²SCAN relaxation in a fixed cell, 7 runs (9 atoms, 768 k-points, spin-polarised): from 16 s to 27 s (both of those: 3 steps) on 16 vCPUs (AMD EPYC), summing to 2.3 min.", "r²SCAN finite-difference Γ-point phonons with their ground state, 3 runs (9 atoms, 768 k-points, spin-polarised): 3.6 to 12 min each on 16 vCPUs, summing to 20 min.", "Together these used 6.1 vCPU-hours."]}}